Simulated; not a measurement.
{"material": "amorphous Y₂O₃", "defect": "S in place of O", "method": "These results are calculated by density functional theory, in the hybrid HSE06 unless a key names another functional. The film is modelled by 6 periodic cells, with no surface, which were chosen from 12 for a low energy and a wide gap. First the learned potential PET-MAD-S 1.6 quenched them from the melt at about 600 K/ps, with springs to keep hot anions from pairing. r²SCAN then aged each by keeping whichever of over 100 local disturbances lowered it, and r²SCAN+rVV10 relaxed it to zero stress. Plain r²SCAN then relaxed its atoms once more. Each site is a random O atom of a cell. The film only relaxes about the defect, and isn't melted or annealed with it, so an impurity that was there during growth may be bonded otherwise. Our plane-wave PAW DFT code relaxed each charge at fixed volume and spin, first in r²SCAN (500 eV) from distorted starts and from the neighbouring charges' structures, and then in HSE06 (450 eV) from the best of those, at the k-point (¼, ¼, ¼), with Γ too for the band edges. Spin–orbit coupling and zero-point motion are left out. Charged cells have Kumagai and Oba's correction, and vertical levels that of Gake et al., both in our own code, with the film's dielectric constants from perturbation theory in r²SCAN, at Γ in one to three of its cells.", "known_error": "In our tests, mostly on vacancies, H and main-group guests in oxides and nitrides, a site's thermodynamic level in HSE06 moved by 0.05 eV in VASP at the same structures (root mean square), by 0.2 in a cell four times as large, and by 0.2 with 60% more starts, which moved a mean of six sites by 0.1. Most hardly moved, and a few by 1 eV or more. Those starts moved HSE06's vertical levels by 0.4 eV, and formation energies in both HSE06 and r²SCAN by 0.2, apart from two sites in Si₃N₄. Where we compared them, HSE06's gaps of such cells lay from about 1.5 eV under measured ones (SiO₂ and AlN) to about 1 over (Nb₂O₅), so whether a level near an edge is in a real film's gap isn't settled.", "check_against_measurements": "In HSE06, eleven vertical levels in amorphous oxides were 0.9 eV from measured absorption, photoemission and detrapping energies (root mean square), which misses our bar of 0.6, though an absorption also has the attraction that these leave out. The error in a change was 1.2 eV, against 2.1 for predicting none. HSE06's thermodynamic levels in two silicate glasses failed against redox potentials in melts: under 80% of pairs were in order, and changes were worse than predicting none. A melt compensates each charge and these cells don't, and the errors follow the defect's charge, by about 1 eV for each unit.", "definitions": "A level is the Fermi level at which two relaxed charges are equal in energy, whatever barrier lies between them. A vertical level keeps the atoms of its first charge, and has no attraction between electron and hole. Each method's edges are its own highest filled and lowest empty levels of the same cell with nothing added. They can be tail states, and they and the film's own traps can lie on the miscoordinated atoms that a fast quench leaves. U is the level at which a charge gains an electron less that at which it loses one. It is given only at sites where every carrier is on or beside the defect, so its mean needn't be the difference of the mean levels. A carrier counts as spread if under about half of it lies in a sphere of 15 atoms' volume. So small a cell can't hold a shallow, hydrogen-like state. A state with no unpaired electron is spin-restricted. Each method has its own state of each charge, which is the lowest that it found, except that one with a spread carrier has to be 0.7 eV lower to count, and one with a carrier trapped elsewhere 0.5 eV. Charges that weren't tried can be lower, as the film itself can trap further carriers. A bond is any contact within 0.45 Å of the covalent radii's sum that no third atom bridges at over 80°. Formation energies have the Fermi level at the method's own valence edge, and exchange atoms with orthorhombic S₈ and O₂ molecules. They leave out what the glass itself gained, where undoing the defect shows a gain. An atom's spin or share is that in its Voronoi cell.", "charges_tried": ["+2", "+1", "0", "−1"], "site": "2 of 6", "place_angstrom": [2.46, 3.6, 8.33], "bonds_of_the_O_that_was_there_in_r2scan": "Y at 2.19, Y at 2.25, Y at 2.29, Y at 2.30 Å", "the_host_cells_atoms_by_number_of_bonds_in_r2scan": {"O": {"3": 4, "4": 47, "5": 11, "6": 1}, "Y": {"5": 3, "6": 27, "7": 12}}, "structure_before_relaxing_made_from_the_r2scan_host": {"lattice_angstrom": [[11.455, 0.092, 0.089], [0.092, 11.572, -0.126], [0.09, -0.124, 11.455]], "positions_angstrom": {"O1": [4.15, 7.59, 1.45], "O2": [3.32, 0.15, 6.39], "O3": [8.5, 4.75, 6.51], "O4": [3.83, 10.41, 1.2], "O5": [8.92, -0.12, 9.25], "O6": [6.04, 8.79, 7.03], "O7": [9.26, 0.54, 0.74], "O8": [3.21, 8.21, 4.24], "O9": [7.37, 13.41, 3.68], "O10": [1.26, 9.61, 11.35], "O11": [6.5, 11.57, 6.21], "O12": [5.16, 11.05, 3.72], "O13": [8.3, 5.73, 9.24], "O14": [3.01, 2.7, 5.67], "O15": [9.29, 10.28, 6.3], "O16": [1.17, 6.9, 1.52], "O17": [6.45, 7.54, 3.89], "O18": [9.6, 9.3, 11.13], "O19": [0.4, 8.62, 5.49], "O20": [8.01, 2.88, 9.54], "O21": [9.29, 7.41, 6.0], "O22": [3.98, 9.68, 9.86], "O23": [5.86, 2.96, 6.08], "O24": [5.26, 3.22, 8.71], "O25": [3.63, 4.9, 2.21], "O26": [6.92, 2.19, 1.05], "O27": [11.32, 3.53, 6.54], "O28": [2.97, 9.13, 7.36], "O29": [8.6, 8.38, 8.49], "O30": [8.04, 9.95, 3.77], "O31": [5.69, 5.8, 7.68], "O32": [11.65, 6.33, 7.05], "O33": [6.07, 7.44, 9.97], "O34": [3.59, 5.32, 4.93], "O35": [9.76, 6.69, 3.42], "O36": [0.7, 0.8, 0.2], "O37": [7.3, 8.3, 1.05], "O38": [4.67, 4.47, 11.12], "O39": [4.44, 2.32, 3.11], "O40": [-0.59, 4.27, 9.55], "O41": [10.25, 3.59, 0.99], "O42": [6.17, 0.18, 9.04], "O43": [7.22, 5.12, 11.94], "O44": [0.8, 5.19, 4.1], "O45": [1.7, 10.59, 3.31], "O46": [2.89, 6.92, 9.91], "O47": [2.9, 0.8, 9.14], "O48": [0.15, 7.43, 9.55], "O49": [6.61, 10.89, 0.46], "O50": [6.46, 4.93, 3.2], "O51": [9.55, 3.8, 3.85], "O52": [9.9, 0.8, 3.59], "O53": [0.5, 0.48, 5.97], "O54": [8.9, 1.73, 6.65], "O55": [0.16, 10.06, 8.44], "O56": [1.88, 4.11, 11.0], "O57": [9.65, 6.49, 0.62], "O58": [10.59, 9.57, 2.28], "O59": [4.03, 1.57, 0.29], "O60": [0.95, 2.18, 3.07], "O61": [2.92, 6.2, 7.37], "O62": [-0.2, 1.56, 8.88], "Y63": [9.75, 3.48, 7.99], "Y64": [6.03, 9.42, 4.78], "Y65": [4.6, 6.49, 3.45], "Y66": [7.4, 3.78, 4.8], "Y67": [0.33, 2.67, 10.79], "Y68": [7.76, 6.56, 2.3], "Y69": [6.23, 4.97, 9.73], "Y70": [1.9, -1.37, 5.56], "Y71": [1.86, 8.81, 9.34], "Y72": [5.47, 3.79, 1.54], "Y73": [1.27, 5.49, 8.82], "Y74": [7.63, 10.21, 7.83], "Y75": [5.14, 0.53, 1.92], "Y76": [10.67, 8.26, 7.6], "Y77": [8.28, 7.58, 10.51], "Y78": [7.5, 0.82, 10.76], "Y79": [4.35, 10.89, 8.0], "Y80": [6.79, 1.95, 7.79], "Y81": [10.51, 11.75, 7.42], "Y82": [4.1, 4.32, 6.89], "Y83": [-0.35, 5.28, 2.22], "Y84": [9.95, 8.81, 4.38], "Y85": [8.99, 4.65, -0.48], "Y86": [1.83, 1.78, 7.3], "Y87": [1.93, 6.74, 5.53], "Y88": [11.24, 8.05, 11.92], "Y89": [11.06, 2.31, 4.8], "Y90": [4.47, 7.55, 8.27], "Y91": [2.95, 5.94, 0.39], "Y92": [11.67, 0.2, 2.39], "Y93": [2.51, 8.91, 2.22], "Y94": [10.78, 11.05, 10.46], "Y95": [3.64, 2.83, 10.08], "Y96": [8.29, 11.86, 4.87], "Y97": [7.64, 6.74, 7.28], "Y98": [2.63, 3.6, 3.69], "Y99": [5.28, 8.99, 0.15], "Y100": [8.83, 2.24, 2.2], "Y101": [10.34, 5.51, 5.44], "Y102": [4.73, 1.3, 5.06], "Y103": [2.81, -0.21, 11.18], "Y104": [8.48, 10.14, 1.53], "S105": [2.46, 3.6, 8.33]}}, "gap_in_hse06_ev": 5.22, "gap_in_r2scan_ev": 4.22, "levels": [{"charges": "+2/+1", "above_valence_edge_in_hse06_ev": 3.02, "below_conduction_edge_in_hse06_ev": 2.2, "above_valence_edge_in_r2scan_ev": 1.9}, {"charges": "+1/0", "above_valence_edge_in_hse06_ev": 0.62, "below_conduction_edge_in_hse06_ev": 4.6, "above_valence_edge_in_r2scan_ev": 0.02}, {"charges": "0/−1", "above_valence_edge_in_hse06_ev": 4.7, "below_conduction_edge_in_hse06_ev": 0.52, "above_valence_edge_in_r2scan_ev": 3.88, "notes_on_hse06": ["Here a carrier lies mainly on the film's atoms beyond the defect's first neighbours at charge −1, in a trap that the film has anyway or that the defect made."]}, {"charges": "+2/0", "above_valence_edge_in_hse06_ev": 1.82, "below_conduction_edge_in_hse06_ev": 3.4, "above_valence_edge_in_r2scan_ev": 0.96}], "vertical_levels": [{"from_charge": "+1", "to_charge": "0", "above_valence_edge_in_hse06_ev": 2.04, "below_conduction_edge_in_hse06_ev": 3.18}, {"from_charge": "0", "to_charge": "+1", "above_valence_edge_in_hse06_ev": -0.21, "below_conduction_edge_in_hse06_ev": 5.43, "notes_on_hse06": ["Here it lies within the valence band."]}], "u_by_charge_in_hse06_ev": {"+1": -2.4}, "states_in_hse06": [{"charge": "+2", "unpaired_electrons": 0, "carriers": "on or beside the defect", "lowest_of_the_charges_tried_at_fermi_levels": "below 1.82 eV", "formation_energy_in_r2scan_ev": 1.19, "correction_included_in_hse06_ev": 0.48, "bonds_of_the_added_S": "O at 1.67, Y at 2.63, Y at 3.03, Y at 3.06, Y at 3.16 Å", "new_bonds_between_anions": ["O27–S105 at 1.67 Å"], "other_minima": [{"uncorrected_energy_over_this_in_hse06_ev": 1.12, "unpaired_electrons": 0}], "unpaired_electrons_tried_in_either_method": [0, 2], "starts": {"HSE06": 2, "r²SCAN": 19}, "largest_force_ev_per_angstrom": 0.007, "relaxed_positions_of_atoms_that_moved_over_0.15_angstrom": {"O1": [4.09, 7.48, 1.37], "O2": [3.41, -0.08, 6.42], "O3": [8.34, 4.98, 6.32], "O5": [8.96, 0.01, 9.32], "O8": [3.03, 8.05, 4.17], "O9": [7.41, 13.4, 3.52], "O12": [5.11, 10.9, 3.88], "O14": [3.25, 2.6, 5.96], "O16": [1.17, 6.8, 1.37], "O20": [7.87, 2.96, 9.43], "O21": [9.18, 7.62, 5.96], "O24": [5.13, 3.25, 8.62], "O25": [3.53, 4.73, 2.2], "O26": [7.42, 2.79, 0.76], "O27": [10.94, 3.91, 6.51], "O28": [2.97, 8.96, 7.36], "O35": [9.68, 6.83, 3.36], "O38": [4.76, 4.33, 11.2], "O39": [4.4, 2.19, 3.21], "O41": [10.41, 3.63, 1.0], "O43": [7.28, 5.54, 11.72], "O44": [0.7, 5.34, 4.08], "O47": [3.12, 0.72, 9.2], "O49": [6.64, 11.07, 0.62], "O54": [8.91, 1.88, 6.65], "O56": [2.05, 3.97, 10.41], "O59": [4.22, 1.52, 0.39], "O60": [0.98, 2.15, 3.23], "O61": [2.9, 5.95, 7.47], "O62": [0.15, 1.38, 8.96], "Y63": [9.33, 3.9, 8.02], "Y64": [6.2, 9.39, 4.83], "Y70": [1.99, -1.57, 5.48], "Y72": [5.41, 3.58, 1.64], "Y73": [1.12, 5.58, 8.84], "Y75": [5.02, 0.28, 2.09], "Y79": [4.51, 10.69, 8.02], "Y81": [10.5, 11.9, 7.49], "Y82": [4.33, 4.36, 6.78], "Y85": [8.89, 4.5, -0.33], "Y86": [1.99, 1.32, 7.36], "Y87": [1.88, 6.6, 5.58], "Y93": [2.42, 8.78, 2.17], "Y95": [3.83, 2.66, 10.18], "Y97": [7.57, 6.89, 7.28], "Y98": [2.63, 3.52, 3.83], "Y100": [8.99, 2.27, 2.19], "Y101": [10.18, 5.76, 5.32], "Y102": [4.8, 1.21, 5.17], "S105": [1.15, 3.65, 6.47]}}, {"charge": "+1", "unpaired_electrons": 1, "carriers": "on or beside the defect", "formation_energy_in_r2scan_ev": 3.1, "correction_included_in_hse06_ev": 0.17, "bonds_of_the_added_S": "Y at 2.58, Y at 2.64, Y at 2.82, Y at 2.94, Y at 3.09 Å", "atoms_with_most_spin": [{"atom": "S105", "spin": 0.54}, {"atom": "O38", "spin": 0.34, "from_the_added_atom_angstrom": 2.6, "bonds": "Y at 2.23, Y at 2.34, Y at 2.35, Y at 2.38 Å"}], "unpaired_electrons_tried_in_either_method": [1], "starts": {"HSE06": 1, "r²SCAN": 19}, "largest_force_ev_per_angstrom": 0.009, "relaxed_positions_of_atoms_that_moved_over_0.15_angstrom": {"O6": [5.83, 9.08, 7.1], "O10": [1.14, 9.7, 11.26], "O11": [6.63, 11.7, 6.28], "O12": [5.12, 11.0, 3.87], "O13": [8.14, 5.66, 9.28], "O14": [3.11, 2.75, 5.84], "O16": [1.17, 7.1, 1.54], "O20": [8.32, 2.71, 9.45], "O24": [5.57, 3.42, 8.6], "O26": [7.23, 2.59, 0.76], "O27": [11.68, 3.36, 6.73], "O31": [5.65, 5.99, 7.59], "O32": [11.51, 6.38, 6.96], "O38": [4.45, 4.2, 11.02], "O42": [6.03, 0.55, 9.12], "O43": [7.01, 5.26, 11.84], "O47": [3.02, 0.71, 9.16], "O48": [0.02, 7.53, 9.46], "O54": [9.09, 1.78, 6.53], "O56": [1.36, 4.29, 12.23], "O59": [4.1, 1.43, 0.41], "O60": [1.04, 2.08, 3.26], "Y63": [9.99, 3.46, 8.05], "Y67": [0.47, 2.81, 10.96], "Y69": [5.99, 5.25, 9.82], "Y73": [1.02, 5.76, 8.73], "Y75": [5.04, 0.36, 2.06], "Y76": [10.58, 8.37, 7.49], "Y80": [7.02, 2.06, 7.72], "Y82": [4.25, 4.41, 6.83], "Y83": [-0.26, 5.21, 2.07], "Y85": [8.77, 4.47, -0.46], "Y91": [2.82, 5.87, 0.45], "Y95": [4.51, 2.12, 9.95], "Y97": [7.72, 6.57, 7.31], "Y101": [10.27, 5.62, 5.27], "S105": [2.58, 3.72, 9.33]}}, {"charge": "0", "unpaired_electrons": 0, "lowest_of_the_charges_tried_at_fermi_levels": "above 1.82 eV and below 4.70 eV", "formation_energy_in_r2scan_ev": 3.11, "bonds_of_the_added_S": "Y at 2.56, Y at 2.58, Y at 2.68, Y at 2.79, Y at 2.91 Å", "unpaired_electrons_tried_in_either_method": [0], "starts": {"HSE06": 2, "r²SCAN": 15}, "largest_force_ev_per_angstrom": 0.025, "relaxed_positions_of_atoms_that_moved_over_0.15_angstrom": {"O6": [5.84, 9.06, 7.1], "O10": [1.16, 9.74, 11.23], "O11": [6.6, 11.68, 6.29], "O12": [5.1, 10.98, 3.89], "O14": [3.08, 2.75, 5.81], "O16": [1.22, 7.11, 1.52], "O20": [8.29, 2.73, 9.43], "O24": [5.56, 3.45, 8.61], "O26": [7.3, 2.67, 0.74], "O27": [11.58, 3.35, 6.66], "O31": [5.65, 5.99, 7.6], "O32": [11.52, 6.36, 6.95], "O38": [4.67, 4.21, 11.17], "O42": [5.99, 0.59, 9.14], "O43": [7.19, 5.42, 11.81], "O47": [3.0, 0.69, 9.19], "O48": [0.04, 7.56, 9.45], "O49": [6.61, 11.03, 0.56], "O54": [9.03, 1.78, 6.51], "O56": [1.4, 4.32, 12.12], "O59": [4.14, 1.44, 0.42], "O60": [1.02, 2.06, 3.24], "Y63": [9.93, 3.49, 8.02], "Y67": [0.5, 2.82, 10.88], "Y69": [6.05, 5.25, 9.85], "Y73": [1.05, 5.77, 8.74], "Y75": [5.04, 0.34, 2.07], "Y76": [10.58, 8.36, 7.49], "Y80": [6.98, 2.05, 7.73], "Y83": [-0.2, 5.26, 2.0], "Y85": [8.82, 4.46, -0.47], "Y95": [4.42, 2.28, 9.99], "Y97": [7.72, 6.58, 7.3], "Y101": [10.28, 5.59, 5.25], "S105": [2.46, 3.63, 9.06]}}, {"charge": "−1", "unpaired_electrons": 1, "carriers": "some trapped elsewhere in the film", "lowest_of_the_charges_tried_at_fermi_levels": "above 4.70 eV", "formation_energy_in_r2scan_ev": 6.99, "correction_included_in_hse06_ev": -0.01, "bonds_of_the_added_S": "Y at 2.55, Y at 2.59, Y at 2.68, Y at 2.77, Y at 2.89 Å", "atoms_with_most_spin": [{"atom": "Y80", "spin": 0.12, "from_the_added_atom_angstrom": 4.9, "bonds": "O at 2.14, O at 2.23, O at 2.29, O at 2.34, O at 2.37, O at 2.40 Å"}, {"atom": "Y79", "spin": 0.1, "from_the_added_atom_angstrom": 4.8, "bonds": "O at 2.15, O at 2.20, O at 2.31, O at 2.36, O at 2.40, O at 2.64, O at 2.82 Å"}, {"atom": "Y95", "spin": 0.1, "from_the_added_atom_angstrom": 2.6, "bonds": "O at 2.14, O at 2.16, O at 2.31, O at 2.33, O at 2.54, S at 2.55 Å"}], "other_minima": [{"uncorrected_energy_over_this_in_hse06_ev": 0.32, "unpaired_electrons": 1}, {"uncorrected_energy_over_this_in_hse06_ev": 0.36, "unpaired_electrons": 1}], "unpaired_electrons_tried_in_either_method": [1], "starts": {"HSE06": 4, "r²SCAN": 17}, "largest_force_ev_per_angstrom": 0.009, "relaxed_positions_of_atoms_that_moved_over_0.15_angstrom": {"O3": [8.48, 4.83, 6.36], "O6": [5.94, 8.92, 7.08], "O8": [3.18, 8.02, 4.23], "O9": [7.36, 13.35, 3.49], "O10": [1.2, 9.73, 11.22], "O12": [5.08, 10.95, 3.94], "O13": [8.23, 5.61, 9.14], "O16": [1.24, 7.1, 1.53], "O20": [8.3, 2.7, 9.4], "O21": [9.13, 7.53, 5.89], "O24": [5.63, 3.47, 8.66], "O26": [7.36, 2.74, 0.72], "O27": [11.44, 3.22, 6.84], "O31": [5.59, 5.95, 7.61], "O32": [11.41, 6.29, 6.98], "O36": [0.8, 0.88, 0.38], "O38": [4.69, 4.2, 11.16], "O39": [4.39, 2.2, 3.2], "O42": [6.08, 0.45, 9.2], "O43": [7.27, 5.51, 11.73], "O47": [2.96, 0.6, 9.26], "O48": [0.05, 7.56, 9.44], "O49": [6.64, 11.04, 0.6], "O54": [8.9, 1.84, 6.51], "O56": [1.4, 4.32, 12.12], "O59": [4.25, 1.46, 0.44], "O60": [0.99, 2.07, 3.28], "O61": [2.77, 6.15, 7.34], "O62": [-0.12, 1.31, 9.18], "Y63": [9.69, 3.73, 7.98], "Y67": [0.5, 2.77, 10.88], "Y69": [6.07, 5.25, 9.84], "Y72": [5.4, 3.57, 1.6], "Y73": [1.0, 5.73, 8.74], "Y75": [5.08, 0.31, 2.14], "Y76": [10.56, 8.38, 7.51], "Y81": [10.45, 11.92, 7.5], "Y83": [-0.2, 5.26, 1.98], "Y85": [8.83, 4.41, -0.45], "Y93": [2.55, 8.78, 2.29], "Y94": [10.88, 11.17, 10.48], "Y95": [4.43, 2.24, 9.93], "Y101": [10.19, 5.67, 5.2], "Y102": [4.64, 1.27, 5.25], "S105": [2.45, 3.61, 9.1]}}]}